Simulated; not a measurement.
{"formula": "Ca3Ce2UAs6", "space_group": "C2/m", "property": "magnetic ground state among collinear orders", "method": {"name": "r²SCAN+rVV10", "program": "dft", "known_error": "On compounds of Ce, Yb and the actinides in our tests, it told rightly whether a magnet has a net moment or is an antiferromagnet in 29 of 41, and gave moments to 30 of 43 that have no magnetic order. Its competing phases and elements may have used any of our builds. Put on one zero, their energies agreed within 0.13 meV per atom in nine of ten, but about one magnetic run in fifty ended in another state."}, "notes": ["The moments are spins alone, and a site's is that within a sphere whose radius is about 0.4 of its atom's shortest bond.", "A label such as As1 counts that element's sites, in the structure's order.", "The values with spin–orbit coupling rest on a further run, with no atom moved and the spins started along c. All the others leave it out. A small change in Ce's spin doesn't show that the coupling matters little.", "r²SCAN leaves the 4f electron of trivalent Ce at the Fermi level, which can make an insulator a metal. A partly filled 4f shell has several states in r²SCAN, and a calculation can end in one that is up to 0.1 eV per atom above the lowest.", "A partly filled 5f shell has several states in r²SCAN, and a calculation can end in one that is up to 0.1 eV per atom above the lowest, with another gap and another ranking of the magnetic orders. In our tests, r²SCAN's volumes for metals with moments on uranium ran from 4% too small to 7% too large.", "The moments on uranium are the spins alone, without the orbital moment, which opposes the spin and is usually as large or larger. The real moments on uranium, and their order, may be quite different, and in many such metals they vanish.", "r²SCAN+rVV10 can give a metal moments that are too large, or that the real one lacks, and can choose the wrong order.", "The moment on Ce is the spin alone, without the orbital moment, which opposes the spin and is usually larger."], "caution": "Some of these results are doubtful; see the notes after them.", "structure": {"cell": {"a": 7.315, "b": 12.668, "c": 7.219, "beta": 109.76}, "sites": [["Ca", "2a", 0, 0, 0], ["Ca", "4g", 0, 0.3311, 0], ["Ce", "4h", 0, 0.1664, 0.5], ["U", "2d", 0, 0.5, 0.5], ["As", "4i", 0.257, 0, 0.7333], ["As", "8j", 0.2392, 0.3391, 0.7351]], "relaxed_in": "r²SCAN+rVV10", "starting_structure": "a calculated one from the Alexandria database"}, "values": {"magnetic_order": "antiferromagnetic", "kind_of_order_is_decided_in_this_method": true, "net_moment_μB_per_formula_unit": 0.0, "site_moments_μB": {"Ce": [0.64, -0.64], "U": [1.61, -1.61], "As1": [0.03, -0.03], "As2": [0.03, -0.03]}, "with_spin_orbit": {"sizes_of_spin_moments_μB": {"Ce": 0.61, "U": 1.44}}, "without_it_on_the_same_k_points": {"sizes_of_spin_moments_μB": {"Ce": 0.64, "U": 1.61}}, "list_of_orders": [{"order": "the ground state's order (spins opposed in all of the U–U pairs at 7.22 Å, none at 7.31 Å, all of the Ce–Ce pairs at 7.22 Å and all of the Ce–U pairs at 4.22 Å)", "energy_meV_per_magnetic_atom": -15.1}, {"order": "Ce opposed to U (spins opposed in none of the U–U pairs at 7.22 Å, none at 7.31 Å, none of the Ce–Ce pairs at 7.22 Å and all of the Ce–U pairs at 4.22 Å)", "energy_meV_per_magnetic_atom": -13.7}, {"order": "spins opposed in all of the U–U pairs at 7.22 Å, 2/3 at 7.31 Å, half of the Ce–Ce pairs at 7.22 Å and 2/3 of the Ce–U pairs at 4.22 Å", "energy_meV_per_magnetic_atom": -10.0}, {"order": "parallel spins", "energy_meV_per_magnetic_atom": 0}]}, "ground_state": {"method": "r²SCAN+rVV10", "program": "dft", "energy_above_hull_meV_per_atom": 3}, "notes_on_the_results": {"notes": ["By their coarse meshes of k-points, the list's energies can be several meV off.", "U spins are opposed in all of the U–U pairs at 7.22 Å and in none at 7.31 Å. Ce spins are parallel out to 4.22 Å, and opposed in all of the Ce–Ce pairs at 7.22 Å and in none at 7.31 Å.", "This is the lowest state found from 14 collinear starts. The list's distances and energies, per Ce or U atom, are from rougher runs with fewer k-points, on the structure relaxed from parallel spins. With the full k-points, and relaxed only where that promised a gain, this state lies 15.1 meV per Ce or U atom below parallel spins. Relaxing this order promised next to no gain, so its structure is the one to which the parallel start relaxed. The list leaves out further states, from −9.9 up.", "The ground state's Fermi level lies less than 0.1 eV above a gap of about 0.5 eV, with 2 electrons between them for every 24 atoms, and less than 0.1 eV below a gap of about 0.3 eV, with 2 holes between them for every 24 atoms. DFT can miss strong correlation in the 5f bands of uranium, so the real states at the Fermi level may be quite different."]}}